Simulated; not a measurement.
{"formula": "YZrAs2", "space_group": "R-3m", "property": "plasma frequency and Fermi velocity", "method": {"name": "r²SCAN", "program": "The DFT code and BoltzTraP2 26.3.1", "known_error": "In our tests on 28 metals, its plasma frequencies missed the measured ones by 13% in the median and were mostly too high, most of all in the magnets Fe and FeSn, at 1.7 and 2.6 times the measured."}, "notes": ["BoltzTraP2 interpolated the bands from 266 irreducible k-points. The sums over the Fermi surface are at 300 K, without spin–orbit coupling. The plasma frequency is Drude's, unscreened. All electrons are taken to have one mean free path λ, which isn't calculated. Correlations that make electrons heavier are left out."], "values": {"plasma_frequency_eV": 4.61, "rms_fermi_velocity_1e5_m_per_s": 6.35, "resistivity_times_mean_free_path_1e-16_ohm_m2": 15.7, "lowest_plasma_frequency_eV": 4.45, "highest_plasma_frequency_eV": 4.69, "resistivity_times_mean_free_path_along_best_axis_1e-16_ohm_m2": 15.2, "resistivity_times_mean_free_path_along_worst_axis_1e-16_ohm_m2": 16.6}, "structure": {"cell": {"a": 3.961, "c": 19.627}, "sites": [["Y", "3a", 0, 0, 0], ["Zr", "3b", 0, 0, 0.5], ["As", "6c", 0, 0, 0.2454]], "relaxed_in": "r²SCAN", "starting_structure": "a calculated one from the Alexandria database"}, "ground_state": {"method": "r²SCAN", "program": "dft", "energy_above_hull_meV_per_atom": 26, "magnetic_order": "none"}, "notes_on_the_results": {"notes": ["The plasma frequency is 4.69 eV in the ab plane and 4.45 along c, with a root mean square of 4.61. On their own k-mesh, these sums have 0.45 states per eV and atom at the Fermi level.", "The resistivity times λ is 15.2 × 10⁻¹⁶ Ω m² in the ab plane and 16.6 along c, with a harmonic mean of 15.7."]}, "run_times": {"this_property": ["r²SCAN single point with band energies, 3 runs (4 atoms, 500 k-points): from 8 s (bands at 320 k-points) to 10 s (bands at 266 k-points) on 4 vCPUs (AMD EPYC), summing to 27 s.", "BoltzTraP2, band interpolation and Boltzmann transport, 2 runs (4 atoms, 6 bands): 8 s (266 irreducible k-points) and 10 s (98 irreducible k-points) on 4 vCPUs (AMD EPYC).", "Together these used 3.0 vCPU-minutes."]}}